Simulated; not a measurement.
{"formula": "WO2", "space_group": "P2_1/c", "property": "relaxed structure and ground state", "method": {"name": "vdW-DF-cx", "program": "VASP 6.6.1", "in_general": "The crystal is relaxed with density functional theory in VASP, a plane-wave PAW code, using vdW-DF-cx, a nonlocal van der Waals functional, with spin. DFT starts from a learned potential's guess (PET-MAD or PET-OMat) where that lies near the starting structure, and from the starting structure too where the guess goes far. A few collinear magnetic orders are tried wherever a moment survives, and the relaxation keeps the starting symmetry unless such an order lowers it. All this is at 0 K, for perfectly ordered crystals, without zero-point energy, spin–orbit coupling or a Hubbard U. VASP gives the energies, forces and stresses, and our own optimiser moves the atoms and the cell, with the stress corrected for the finite cutoff."}, "values": {"volume_Å3_per_atom": 11.09, "density_g_per_cm3": 10.77, "formation_energy_eV_per_atom": -2.026, "band_gap_eV": 0.0, "magnetic_order": "none"}, "structure": {"cell": {"a": 5.569, "b": 4.911, "c": 5.664, "beta": 120.74}, "sites": [["W", "4e", 0.2307, 0.0064, 0.2168], ["O", "4e", 0.1137, 0.7196, 0.3783], ["O", "4e", 0.3903, 0.1985, 0.5938]], "relaxed_in": "vdW-DF-cx", "starting_structure": "a guess that was made from an entry of the Crystallography Open Database, and that a learned potential may have relaxed", "before_relaxation": {"space_group": "P2_1/c", "cell": {"a": 5.564, "b": 4.899, "c": 5.664, "beta": 120.44}, "sites": [["W", "4e", 0.2309, 0.0088, 0.2162], ["O", "4e", 0.1138, 0.7212, 0.3793], ["O", "4e", 0.3901, 0.1981, 0.5916]]}}, "notes_on_the_results": {"notes": ["Relaxed WO₂: space group P2_1/c, 12 atoms in the primitive cell, 11.09 Å³ per atom, 10.77 g/cm³", "Neighbours: W has 6 O at 1.96 to 2.07 Å and 1 W at 2.49 Å [WO₆ octahedron, angles 83 to 103°]. O1 has 3 W (1 at 1.96, 1 at 2.00 and 1 at 2.01 Å). O2 has 3 W (1 at 2.00 and 2 at 2.07 Å).", "Formation energy: −2.026 eV per atom, from bcc W (space group Im-3m) and O₂ molecules.", "Magnetism: no moments. No lower state came from starting with parallel or opposed spins.", "Band gap (vdW-DF-cx): none, so it is a metal. Its electrons could fill whole bands, but these overlap the next by at least 0.91 eV. The density of states at the Fermi level, averaged over about 0.1 eV, is 0.14 per eV per atom."]}, "run_times": {"this_calculation": ["The learned potential PET-MAD, first guess at the structure, which DFT may not use (12 atoms): 10 s on 4 vCPUs (Intel Xeon).", "VASP, vdW-DF-cx single point, 8 runs (12 atoms): from 67 s (32 k-points, spin-polarised, light settings) to 2.4 min (336 k-points) on 16 vCPUs, summing to 14 min.", "VASP, vdW-DF-cx single point, 2 runs (24 atoms, 48 k-points, spin-polarised, light settings): 5.2 to 9.6 min each on 32 vCPUs (AMD EPYC).", "The learned potential PET-OMat, finite-difference Hessian to precondition DFT's relaxation, 2 runs (12 atoms): 8 to 9 s each on 4 vCPUs (Intel Xeon).", "VASP, vdW-DF-cx relaxation, 2 runs (12 atoms): 7.5 min (336 k-points, 3 steps) and 9.1 min (144 k-points, 6 steps) on 16 vCPUs (AMD EPYC).", "VASP, vdW-DF-cx single point with band energies (12 atoms, 320 k-points, bands at 281 k-points): 7.6 min on 16 vCPUs (AMD EPYC).", "Together these used 18 vCPU-hours."]}}